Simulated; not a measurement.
{"formula": "Ag3Cr(NH3)6(CN)6·2H2O", "space_group": "P-1", "property": "effective masses", "method": {"name": "r²SCAN+rVV10 without spin–orbit coupling or phonons, as the bare bands' conductivity masses, averaged over each edge's carriers at 300 K", "program": "The DFT code and BoltzTraP2 26.3.1", "known_error": "We have no test on magnets or on crystals of molecules or on bands as narrow as its electrons' and holes', whose masses depend strongly on the functional, and whose real carriers often hop as small polarons."}, "notes": ["A carrier's mass is the harmonic mean over directions.", "The distance to the next band is the least at one k-point, among the states within 0.1 eV of the edge.", "A density-of-states mass is that of one band with both spins which would hold as many carriers.", "The moments are held in their order, which a real crystal may have lost at 300 K. Another order, even of nearly the same energy, can halve or double a heavy mass.", "Coordinates of k are in the reciprocal axes of the conventional cell.", "The remaining notes are on the crystal's structure and ground state.", "Without a U, the gap in r²SCAN+rVV10 of a compound with moments on an open d shell can be several times too narrow.", "r²SCAN+rVV10 can choose the wrong magnetic order, or give one to a crystal that really has none."], "caution": "The crystal's structure or ground state is in some doubt; see the notes after the results.", "structure": {"cell": {"a": 6.945, "b": 7.824, "c": 8.831, "alpha": 88.46, "beta": 88.83, "gamma": 74.87}, "sites": [["Ag", "1a", 0, 0, 0], ["Ag", "2i", 0.4431, 0.8051, 0.9742], ["Cr", "1g", 0, 0.5, 0.5], ["C", "2i", 0.0883, 0.2167, 0.0622], ["C", "2i", 0.3846, 0.9349, 0.7686], ["C", "2i", 0.4654, 0.6737, 0.1798], ["O", "2i", 0.1551, 0.9798, 0.3758], ["N", "2i", 0.0138, 0.3514, 0.7007], ["N", "2i", 0.1487, 0.334, 0.1005], ["N", "2i", 0.1453, 0.6677, 0.6002], ["N", "2i", 0.2721, 0.3415, 0.429], ["N", "2i", 0.3458, 0.0041, 0.6508], ["N", "2i", 0.4765, 0.605, 0.299], ["H", "2i", 0.0627, 0.5726, 0.2137], ["H", "2i", 0.0516, 0.7879, 0.6276], ["H", "2i", 0.0433, 0.7555, 0.3105], ["H", "2i", 0.1563, 0.3016, 0.7369], ["H", "2i", 0.2507, 0.6937, 0.5277], ["H", "2i", 0.2576, 0.2889, 0.3267], ["H", "2i", 0.2199, 0.9883, 0.4721], ["H", "2i", 0.2194, 0.6135, 0.6954], ["H", "2i", 0.3342, 0.2393, 0.5015], ["H", "2i", 0.2643, 0.9555, 0.3032], ["H", "2i", 0.3724, 0.4153, 0.4106]], "relaxed_in": "r²SCAN+rVV10", "starting_structure": "a calculated one from the Materials Cloud three-dimensional crystals database, as copied in the data set Massive Atomic Diversity"}, "values": {"electron_mass_mₑ": 4.6, "electron_masses_by_direction_mₑ": {"at 19° from [01−1]": 3.1, "at 22° from [111]": 4.0, "at 19° from the normal to the bc plane": 12}, "electron_density_of_states_mass_mₑ": 6.3, "effective_density_of_conduction_states_at_300_K_per_cm3": 4e+20, "conduction_bottom_at": "zone-boundary point k = (0.5, 0, 0.5)", "distance_to_the_next_conduction_band_of_its_spin_eV": 0.01, "distance_to_the_conduction_bottom_of_the_other_spin_eV": 0.0, "hole_mass_mₑ": 9.5, "hole_masses_by_direction_mₑ": {"at 18° from the normal to the bc plane": 4.6, "at 18° from b": 14, "at 2° from c": 42}, "hole_density_of_states_mass_mₑ": 8.3, "effective_density_of_valence_states_at_300_K_per_cm3": 6e+20, "valence_top_at": "zone-boundary point k = (0, 0.5, 0)", "distance_to_the_next_valence_band_of_its_spin_eV": 0.75, "distance_to_the_valence_top_of_the_other_spin_eV": 0.0}, "ground_state": {"method": "r²SCAN+rVV10", "program": "dft", "energy_above_hull_meV_per_atom": 151, "magnetic_order": "ferromagnetic", "kind_of_order_is_decided_in_this_method": false}, "notes_on_the_results": {"notes": ["The remaining notes are on the crystal's structure and ground state.", "The crystal's relaxation moved far from the starting structure.", "The magnetic order is undecided, since the lowest states are too close to rank with confidence."]}, "run_times": {"this_property": ["r²SCAN+rVV10 single point with band energies, 5 runs (46 atoms, 96 k-points, spin-polarised): from 55 s (bands at 61 k-points) to 1.8 min (bands at 296 k-points) on 16 vCPUs (AMD EPYC), summing to 7.3 min.", "BoltzTraP2, band interpolation and Boltzmann transport (46 atoms, 11 bands, 582 irreducible k-points): 9 s on 4 vCPUs (AMD EPYC).", "Together these used 2.0 vCPU-hours."]}}